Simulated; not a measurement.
{"formula": "Ge2Se3S", "space_group": "Cm", "property": "dielectric response", "method": {"name": "r²SCAN perturbation theory for the field, and r²SCAN+rVV10 finite displacements for the vibrations, at 0 K", "program": "dft", "known_error": "In our tests against measurements, in r²SCAN, electronic permittivities of main-group and closed-shell compounds were typically 4% too high (65 crystals), and static ones under 20 were 4% off (85, mostly measured at room temperature)."}, "notes": ["In our tests on crystals that have gaps under 1.5 eV and no Pb or Bi, the electronic permittivity was up to 40% off.", "The indices and the reflectance, at normal incidence, hold well below the gap and above the vibrations, and the polarisability is by Clausius and Mossotti's relation. A single permittivity is a mean over directions, and the single index and the reflectance follow from the mean electronic permittivity. The principal indices are listed lowest first, and the birefringence is their spread.", "Tensors have x along a and y in the plane of a and b, and a Born tensor is that of the atom at its site's listed position, with a row for each direction of the field. An element's sites are numbered in the structure's order.", "The listed frequencies are harmonic, at Γ and transverse, with each degenerate set given once. Stability away from Γ wasn't calculated.", "The remaining notes are on the crystal's structure and ground state.", "The gap in r²SCAN+rVV10 is typically 20 to 30% too narrow, by our tests."], "caution": "Some of these results are doubtful; see the notes after them.", "values": {"static_permittivity": 7.0, "electronic_permittivity": 5.4, "ionic_permittivity": 1.6, "refractive_index": 2.32, "principal_refractive_indices": [2.067, 2.216, 2.649], "birefringence": 0.582, "reflectance_below_the_gap": 0.159, "electronic_polarisability_Å3_per_formula_unit": 24.1, "static_permittivity_tensor": [[5.48, 0, 0.14], [0, 10.8, 0], [0.14, 0, 4.73]], "electronic_permittivity_tensor": [[4.88, 0, 0.15], [0, 7.02, 0], [0.15, 0, 4.31]], "born_charges_e": [{"site": "Ge", "mean": 2.55, "tensor": [[1.67, -0.02, 0], [-0.01, 4.5, -0.11], [0.03, -0.13, 1.48]]}, {"site": "Se1", "mean": -1.19, "tensor": [[-0.58, 0, -0.15], [0, -2.19, 0], [-0.03, 0, -0.81]]}, {"site": "Se2", "mean": -1.2, "tensor": [[-1.0, 0, 0.14], [0, -2.06, 0], [-0.03, 0, -0.53]]}, {"site": "Se3", "mean": -1.18, "tensor": [[-1.03, 0, 0.22], [0, -2.1, 0], [0.09, 0, -0.42]]}, {"site": "S", "mean": -1.52, "tensor": [[-0.72, 0, -0.21], [0, -2.64, 0], [-0.09, 0, -1.2]]}], "infrared_active_frequencies_cm-1": [56, 85, 86, 94, 101, 132, 189, 202, 234, 244, 248, 305, 324, 328, 409], "permittivity_that_each_adds": [0.0, 0.0, 0.01, 0.0, 0.05, 0.07, 0.0, 0.03, 0.08, 0.77, 0.01, 0.11, 0.37, 0.04, 0.04], "other_optical_frequencies_cm-1": [], "highest_polar_longitudinal_frequency_cm-1": 415}, "structure": {"cell": {"a": 10.997, "b": 6.062, "c": 6.196, "beta": 124.58}, "sites": [["Ge", "4b", 0, 0.2476, 0], ["Se", "2a", 0.1346, 0, 0.355], ["Se", "2a", 0.3659, 0, 0.081], ["Se", "2a", 0.6286, 0, 0.9065], ["S", "2a", 0.8751, 0, 0.6771]], "relaxed_in": "r²SCAN+rVV10", "starting_structure": "a calculated one from the Open Quantum Materials Database"}, "ground_state": {"method": "r²SCAN+rVV10", "program": "dft", "energy_above_hull_meV_per_atom": 43, "magnetic_order": "none"}, "notes_on_the_results": {"notes": ["The least direct gap is only 1.48 eV in r²SCAN, whose gaps are usually too narrow, so the electronic permittivity and the figures that follow from it may be too large. In our tests r²SCAN's ε∞ was 7% above measurement in GaAs, but 29% in Cu₂O, whose band edge has d states.", "Of the 1.60 that the ions add to the mean permittivity, 0.77 comes from the vibration at 244 cm⁻¹ (kinetic energy 64% Ge and 36% Se) and 0.37 from that at 324 cm⁻¹ (74% S and 26% Ge). The polar vibrations' mean frequency, weighted by what each adds and taken over inverse squares, is 248 cm⁻¹. That leaves out those under 132 cm⁻¹, which together add only 0.07.", "The lowest optical vibration's kinetic energy is 90% Se, and the highest one's 69% S and 30% Ge.", "In this method a strain lowers the structure's energy, so it is mechanically unstable, and these values are for it undistorted."]}, "run_times": {"this_property": ["r²SCAN+rVV10 finite-difference Γ-point phonons with their ground state (6 atoms, 5×5×5 k-mesh): 69 s on 16 vCPUs (AMD EPYC).", "r²SCAN DFPT permittivity and Born charges with their ground state (6 atoms, 5×5×5 k-mesh, 5×5×5 k-mesh for the density and further k-points of its own for the field's response): 20 s on 16 vCPUs (AMD EPYC).", "Together these used 24 vCPU-minutes."]}}